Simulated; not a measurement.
{"formula": "Y2O2S", "space_group": "P-3m1", "property": "surface energy and band edges", "of": {"face": "(0 0 0 1)", "termination": "O, with Y at 0.58 Å beneath it as cut"}, "method": {"name": "r²SCAN on a slab, with HSE06 for the band edges that are marked so", "program": "dft", "known_error": "In our tests on ten faces, ionisation energies were on average 0.4 eV off in HSE06 and 0.8 in r²SCAN, and up to 1.1 and 1.7 too low (MgO), and seven faces' affinities 0.3 and 0.4 eV off on average, and up to 0.9 and 1.2; the surface energy is untested."}, "notes": ["The cut breaks 16.1 Y–O (2.28 Å) bonds per nm², for the two new faces together.", "The slab is bare and stoichiometric. A learned potential (PET-OMat) chose its cut and starting positions, from which r²SCAN relaxed it, with its middle held. A reconstruction may have been missed.", "The remaining notes are on the crystal's structure and ground state.", "The gap in r²SCAN is typically 20 to 30% too narrow, by our tests."], "values": {"surface_energy_J_per_m2": 1.07, "ionisation_energy_eV": 5.53, "electron_affinity_eV": 2.12, "ionisation_energy_hse06_eV": 5.93, "electron_affinity_hse06_eV": 1.8, "gap_at_face_eV": 3.41, "tensile_surface_stress_averaged_over_directions_N_per_m": 4.3, "outer_atoms_move_out_from_slab_middle_A": {"O": 0.01}}, "structure": {"cell": {"a": 3.792, "c": 6.6}, "sites": [["Y", "2d", "1/3", "2/3", 0.2831], ["O", "2d", "1/3", "2/3", 0.6292], ["S", "1a", 0, 0, 0]], "relaxed_in": "r²SCAN", "starting_structure": "a calculated one from the Materials Project", "slab": {"atoms": 15, "thickness_A": 19.8, "surface_cell": {"a": 3.79, "b": 3.79, "gamma": 120.0}}}, "ground_state": {"method": "r²SCAN", "program": "dft", "energy_above_hull_meV_per_atom": 0, "magnetic_order": "none"}, "run_times": {"this_property": ["The learned potential PET-OMat, first guess at the structure, which DFT may not use (5 atoms): 9 s on 4 vCPUs (AMD EPYC).", "The learned potential PET-OMat, screening and relaxations of candidate slabs, 3 runs (at most 128 atoms): from 39 s (1 face) to 2.1 min (12 faces) on 16 vCPUs (AMD EPYC), summing to 4.0 min.", "r²SCAN relaxation in a fixed cell (25 atoms, 15 k-points, cell with vacuum, 4 steps): 14 s on 16 vCPUs (AMD EPYC).", "r²SCAN single point, 3 runs: from 3 s (5 atoms, 162 k-points) to 16 s (25 atoms, 18 k-points, cell with vacuum) on 4 vCPUs, summing to 22 s.", "r²SCAN relaxation in a fixed cell, 3 runs (cell with vacuum): from 15 s (35 atoms, 15 k-points, 4 steps) to 32 s (70 atoms, 9 k-points, 4 steps) on 16 vCPUs (AMD EPYC), summing to 71 s.", "r²SCAN relaxation in a fixed cell, 2 runs (25 k-points, cell with vacuum): 7 s (10 atoms, 4 steps) and 7 s (15 atoms, 2 steps) on 4 vCPUs (AMD EPYC).", "r²SCAN single point, 4 runs (cell with vacuum): from 14 s (50 atoms, 4 k-points) to 21 s (70 atoms, 9 k-points) on 16 vCPUs (AMD EPYC), summing to 70 s.", "r²SCAN single point, 5 runs: from 4 s (10 atoms, 16 k-points, cell with vacuum) to 15 s (25 atoms, 8 k-points, cell with vacuum) on 4 vCPUs (AMD EPYC), summing to 42 s.", "r²SCAN single point with band energies, 2 runs (cell with vacuum): 28 s (35 atoms, 18 k-points, bands at 32 k-points) and 55 s (70 atoms, 9 k-points, bands at 20 k-points) on 16 vCPUs (AMD EPYC).", "r²SCAN single point with band energies, 3 runs: from 4 s (5 atoms, 75 k-points, bands at 1 k-point) to 10 s (15 atoms, 36 k-points, bands at 16 k-points, cell with vacuum) on 4 vCPUs (AMD EPYC), summing to 18 s.", "HSE06 single point with band energies (5 atoms, 75 k-points, bands at 3 k-points): 8 s on 16 vCPUs (Intel Xeon).", "HSE06 single point, 3 runs (cell with vacuum): from 7 s (10 atoms, 16 k-points) to 46 s (50 atoms, 4 k-points) on 16 vCPUs (AMD EPYC), summing to 82 s.", "Together these used 2.6 vCPU-hours.", "These runs were for 3 cuts of its faces together."]}}